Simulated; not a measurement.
{"formula": "SrNi2Bi2", "space_group": "I4/mmm", "property": "relaxed structure and formation energy", "method": {"name": "r²SCAN", "program": "dft", "known_error": "On compounds other than oxides and halides in our tests, it missed measured formation enthalpies by 0.06 eV per atom and volumes by 1.6% on average. Its competing phases and elements may have used any of our builds. Put on one zero, their energies agreed within 0.13 meV per atom in nine of ten, but about one magnetic run in fifty ended in another state."}, "notes": ["A learned potential took the relaxation's first steps, and DFT finished it. No distortion of lower symmetry was looked for, except any that an order of spins or orbitals brings, so the crystal may be unstable against one.", "The values with spin–orbit coupling rest on a further run, with no atom moved. All the others leave it out. In our tests on four compounds of Pb, formation energies lay 0.12 eV per atom below measured enthalpies on average without the coupling, and 0.03 below with it.", "The hull is built from a list of measured and predicted phases of these elements, in the same method. Most of those were relaxed by a learned potential and then loosely by DFT, which in a few left the potential's cell as it was.", "In our tests the cohesive energies of 22 transition metals missed by 0.4 eV per atom on average, and a compound carries its elements' errors in proportion.", "Without spin–orbit coupling, which lowers free atoms of Tl, Pb, Bi and Po, the cohesive energy is too high.", "The states at the Fermi level are averaged over about 0.1 eV."], "caution": "Some of these results are doubtful; see the notes after them.", "values": {"formation_energy_eV_per_atom": -0.287, "energy_above_hull_meV_per_atom": 138, "cohesive_energy_eV_per_atom": 3.42, "band_gap_eV": 0.0, "states_at_fermi_level_per_eV_per_atom": 0.48, "unenhanced_sommerfeld_coefficient_mJ_per_K2_per_mol_of_atoms": 1.14, "density_g_per_cm3": 8.81, "volume_Å3_per_atom": 23.48, "magnetic_order": "none", "formation_energy_with_spin_orbit_eV_per_atom": -0.246, "band_gap_with_spin_orbit_eV": 0.0, "states_at_fermi_level_with_spin_orbit_per_eV_per_atom": 0.52, "dimensions_of_bonding": 3, "is_polar": false, "nearest_neighbours_Å": {"Ni–Bi": 2.58, "Sr–Bi": 3.61}, "neighbours": {"Sr": "8 Bi at 3.61 Å and 8 Ni at 3.62 Å [2 more Bi at 4.00 Å]", "Ni": "4 Bi at 2.58 Å, 4 Ni at 3.24 Å and 4 Sr at 3.62 Å", "Bi": "4 Ni at 2.58 Å, 1 Bi at 3.21 Å and 4 Sr at 3.61 Å [1 more Sr at 4.00 Å]"}, "lowest_mixture_of_other_formulas": [{"formula": "SrBi2", "space_group": "P2_1/m", "share_of_atoms": 0.6, "formation_energy_eV_per_atom": -0.707, "structure_is_by_analogy": true}, {"formula": "Ni", "share_of_atoms": 0.4}], "energy_above_that_mixture_meV_per_atom": 138}, "structure": {"cell": {"a": 4.578, "c": 11.202}, "sites": [["Sr", "2a", 0, 0, 0], ["Ni", "4d", 0, 0.5, 0.25], ["Bi", "4e", 0, 0, 0.3567]], "relaxed_in": "r²SCAN", "before_relaxation": {"source": "a calculated one from the Alexandria database", "space_group": "I4/mmm", "cell": {"a": 4.642, "c": 11.211}, "sites": [["Sr", "2a", 0, 0, 0], ["Ni", "4d", 0, 0.5, 0.25], ["Bi", "4e", 0, 0, 0.3568]]}}, "notes_on_the_results": {"notes": ["The formation energy is relative to fcc Sr (ferromagnetic in r²SCAN, unlike the real metal; the moments lower that metal by about 8 meV per Sr atom), ferromagnetic fcc Ni and rhombohedral Bi.", "Another structure of this formula, one built by analogy with a form of SrPd₂Bi₂, in space group P2_1/m, lies 24 meV per atom below the crystal. That structure has a formation energy of −0.310 eV per atom and 22.6 Å³ per atom, and is listed with 10 atoms in its primitive cell. On its own mesh of k-points, that structure's gap is zero in r²SCAN.", "The relaxed crystal is itself among the listed phases, one built by analogy with a form of SrNi₂Sb₂.", "No lower state came from starting with parallel or opposed spins."]}, "run_times": {"relaxation_and_ground_state": ["The learned potential PET-OMat, first guess at the structure, which DFT may not use (5 atoms): 10 s on 4 vCPUs (AMD EPYC).", "r²SCAN single point, 11 runs: from 8 s (5 atoms, 256 k-points, spin-polarised, light settings) to 18 s (10 atoms, 128 k-points, spin-polarised, light settings) on 4 vCPUs (Intel Xeon), summing to 2.4 min.", "r²SCAN relaxation (5 atoms, 400 k-points, 5 steps): 14 s on 4 vCPUs (Intel Xeon).", "r²SCAN single point with band energies (5 atoms, 400 k-points, bands at 153 k-points): 52 s on 4 vCPUs (Intel Xeon).", "r²SCAN single point with density of states (5 atoms, 147 k-points, 1,176-point k-mesh for the density of states): 14 s on 4 vCPUs (Intel Xeon).", "r²SCAN+SOC single point with density of states (5 atoms, 147 k-points, 1,176-point k-mesh for the density of states): 14 s on 16 vCPUs (Intel Xeon).", "Together these used 19 vCPU-minutes."]}}